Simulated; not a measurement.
{"formula": "GaV3O9", "space_group": "C2/c", "property": "phonon spectrum", "method": {"name": "harmonic phonons by finite displacements in r²SCAN", "program": "Our DFT code for the forces and phonopy 4.13 for the interpolation, with our own scripts for the force constants and sums", "known_error": "In our tests of r²SCAN, 11 of 136 crystals with a measured structure had an imaginary mode, and in 7 crystals whose lowest mode was at 20i to 73i cm⁻¹, VASP's lay within 9 cm⁻¹ of it."}, "notes": ["The LO–TO splitting is from Born charges and ε∞ found by perturbation theory in our DFT code with r²SCAN.", "The optical frequencies at Γ are without the shift of the longitudinal modes.", "The zone's boundary is listed only where a wave doubles the cell.", "A negative frequency is an imaginary one.", "Wavevectors q are in the reciprocal axes of the conventional cell.", "The remaining notes are on the crystal's structure and ground state.", "In our tests on thirteen oxides of pentavalent V, the gap in r²SCAN was from 13% narrower than the measured one to 30% wider, and more often wider."], "caution": "Some of these results are doubtful; see the notes after them.", "values": {"has_imaginary_modes": null, "highest_frequency_cm-1": 1054, "optical_frequencies_at_gamma_cm-1": [39, 78, 86, 89, 90, 110, 116, 124, 125, 146, 158, 158, 160, 161, 165, 176, 180, 188, 190, 213, 220, 222, 234, 239, 245, 250, 258, 259, 267, 276, 278, 281, 291, 300, 314, 315, 317, 325, 325, 332, 337, 341, 360, 361, 368, 372, 382, 400, 420, 420, 425, 478, 479, 497, 519, 549, 570, 679, 753, 789, 795, 848, 855, 859, 862, 906, 915, 921, 970, 980, 988, 996, 1006, 1010, 1043], "highest_longitudinal_frequency_at_gamma_cm-1": 1054, "frequencies_at_zone_boundary_cm-1": {"q = (1/2, 1/2, 1/2)": [22, 49, 54, 68, 81, 84, 87, 89, 103, 110, 129, 131, 132, 143, 149, 152, 161, 169, 182, 191, 198, 209, 212, 221, 226, 228, 231, 234, 255, 259, 262, 263, 266, 280, 284, 297, 298, 311, 315, 319, 324, 330, 342, 346, 353, 355, 357, 374, 384, 390, 393, 409, 417, 424, 473, 486, 507, 516, 559, 565, 702, 723, 811, 820, 827, 855, 865, 908, 914, 922, 972, 988, 991, 994, 997, 1003, 1030, 1038], "q = (1, 0, 0)": [25, 59, 74, 75, 78, 89, 89, 97, 98, 116, 116, 122, 143, 147, 153, 158, 158, 168, 173, 195, 195, 206, 208, 216, 216, 221, 242, 245, 253, 256, 262, 263, 264, 284, 295, 300, 307, 309, 309, 318, 319, 323, 339, 341, 348, 348, 363, 375, 375, 396, 411, 416, 417, 418, 484, 487, 499, 528, 544, 564, 680, 752, 803, 811, 835, 848, 853, 908, 914, 918, 982, 983, 990, 992, 999, 999, 1038, 1050], "q = (1/2, 1/2, 0)": [26, 40, 57, 64, 74, 82, 84, 96, 108, 108, 122, 127, 139, 146, 151, 152, 168, 176, 181, 187, 203, 209, 216, 220, 222, 229, 234, 236, 250, 254, 259, 259, 268, 283, 288, 290, 303, 309, 311, 319, 325, 333, 338, 342, 355, 355, 361, 366, 389, 394, 398, 400, 413, 425, 478, 486, 502, 520, 556, 565, 680, 761, 769, 820, 868, 877, 888, 890, 894, 902, 973, 983, 991, 993, 997, 1006, 1036, 1037], "q = (0, 0, 1/2)": [47, 47, 52, 52, 71, 71, 78, 78, 106, 106, 116, 116, 143, 143, 157, 157, 179, 179, 193, 193, 204, 204, 212, 212, 220, 220, 232, 232, 261, 261, 264, 264, 282, 282, 294, 294, 304, 304, 321, 321, 325, 325, 337, 337, 351, 351, 355, 355, 385, 385, 410, 410, 427, 427, 477, 477, 506, 506, 561, 561, 736, 736, 799, 799, 840, 840, 891, 891, 899, 899, 980, 980, 987, 987, 1009, 1009, 1044, 1044], "q = (1, 0, 1/2)": [48, 48, 73, 73, 86, 86, 99, 99, 112, 112, 132, 132, 136, 136, 147, 147, 155, 155, 192, 192, 206, 206, 212, 212, 223, 223, 235, 235, 248, 248, 259, 259, 267, 267, 298, 298, 305, 305, 316, 316, 332, 332, 340, 340, 350, 350, 369, 369, 389, 389, 397, 397, 418, 418, 485, 485, 513, 513, 557, 557, 721, 721, 803, 803, 865, 865, 894, 894, 895, 895, 978, 978, 990, 990, 1001, 1001, 1040, 1040]}, "dispersion_cm-1": {"(ζ, 0, 0)": {"ζ = 0": [0, 0, 0, 40, 78, 86, 89, 90, 110, 116, 125, 126, 146, 157, 158, 160, 164, 165, 176, 180, 188, 190, 218, 220, 222, 234, 239, 245, 250, 258, 267, 270, 276, 281, 291, 300, 305, 315, 315, 317, 325, 325, 333, 337, 341, 360, 362, 368, 372, 382, 410, 420, 420, 429, 478, 479, 497, 519, 553, 570, 679, 753, 789, 795, 855, 859, 862, 894, 911, 915, 970, 980, 983, 988, 1006, 1010, 1043, 1052], "ζ = 1/2*": [37, 48, 56, 57, 61, 85, 91, 101, 102, 110, 130, 135, 135, 139, 144, 152, 168, 177, 181, 192, 192, 199, 205, 211, 219, 237, 239, 243, 250, 255, 260, 268, 280, 285, 296, 301, 302, 304, 314, 317, 322, 324, 337, 341, 345, 352, 363, 367, 380, 387, 409, 415, 421, 425, 480, 482, 499, 523, 549, 566, 680, 762, 778, 808, 843, 855, 881, 891, 911, 912, 977, 981, 986, 988, 1003, 1008, 1041, 1051], "ζ = 1": [25, 59, 74, 75, 78, 89, 89, 97, 98, 116, 116, 122, 143, 147, 153, 158, 158, 168, 173, 195, 195, 206, 208, 216, 216, 221, 242, 245, 253, 256, 262, 263, 264, 284, 295, 300, 307, 309, 309, 318, 319, 323, 339, 341, 348, 348, 363, 375, 375, 396, 411, 416, 417, 418, 484, 487, 499, 528, 544, 564, 680, 752, 803, 811, 835, 848, 853, 908, 914, 918, 982, 983, 990, 992, 999, 999, 1038, 1050]}, "(0, ζ, 0)": {"ζ = 0": [0, 0, 0, 39, 78, 87, 89, 90, 112, 116, 124, 125, 146, 157, 160, 160, 161, 165, 176, 180, 188, 190, 213, 222, 228, 239, 245, 250, 250, 258, 259, 276, 277, 278, 281, 291, 300, 314, 316, 317, 325, 332, 335, 341, 343, 361, 365, 368, 372, 382, 400, 420, 421, 425, 478, 479, 509, 519, 549, 570, 679, 753, 795, 839, 848, 855, 859, 894, 906, 921, 970, 980, 985, 996, 1006, 1010, 1032, 1043], "ζ = 1/2*": [-5, 43, 55, 68, 74, 76, 95, 102, 103, 114, 115, 126, 133, 138, 149, 158, 164, 176, 180, 197, 198, 204, 219, 220, 227, 235, 236, 237, 239, 252, 257, 264, 272, 279, 283, 296, 304, 309, 319, 319, 323, 335, 336, 344, 345, 358, 365, 366, 390, 391, 400, 404, 412, 423, 477, 484, 504, 521, 556, 562, 679, 768, 768, 830, 838, 870, 881, 888, 901, 920, 976, 982, 991, 995, 1001, 1003, 1036, 1037], "ζ = 2/3": [-12, 36, 47, 75, 79, 92, 94, 101, 109, 114, 119, 126, 129, 141, 145, 155, 159, 173, 191, 197, 198, 208, 209, 216, 227, 233, 234, 241, 246, 253, 255, 262, 267, 276, 285, 299, 300, 312, 312, 321, 323, 331, 336, 343, 344, 360, 361, 369, 392, 393, 395, 405, 416, 423, 481, 482, 506, 522, 553, 563, 680, 769, 781, 836, 837, 846, 871, 899, 908, 919, 979, 980, 990, 994, 999, 1002, 1037, 1040], "ζ = 1": [25, 59, 74, 75, 78, 89, 89, 97, 98, 116, 116, 122, 143, 147, 153, 158, 158, 168, 173, 195, 195, 206, 208, 216, 216, 221, 242, 245, 253, 256, 262, 263, 264, 284, 295, 300, 307, 309, 309, 318, 319, 323, 339, 341, 348, 348, 363, 375, 375, 396, 411, 416, 417, 418, 484, 487, 499, 528, 544, 564, 680, 752, 803, 811, 835, 848, 853, 908, 914, 918, 982, 983, 990, 992, 999, 999, 1038, 1050]}, "(0, 0, ζ)": {"ζ = 0": [0, 0, 0, 39, 78, 86, 89, 90, 110, 116, 125, 125, 147, 157, 158, 160, 165, 168, 176, 180, 188, 190, 220, 222, 226, 234, 245, 246, 250, 258, 260, 267, 276, 281, 291, 293, 300, 314, 315, 317, 325, 325, 337, 337, 341, 360, 362, 368, 372, 382, 400, 420, 420, 431, 478, 479, 497, 519, 549, 570, 729, 753, 789, 795, 855, 859, 861, 862, 915, 921, 970, 980, 988, 990, 1006, 1010, 1043, 1046], "ζ = 1/4*": [21, 34, 45, 52, 53, 85, 86, 91, 100, 100, 130, 130, 141, 149, 157, 163, 171, 176, 182, 184, 189, 202, 214, 218, 224, 227, 233, 243, 254, 255, 269, 274, 275, 281, 290, 292, 303, 305, 315, 322, 326, 328, 332, 342, 345, 352, 358, 365, 381, 384, 403, 417, 423, 430, 477, 478, 500, 514, 554, 568, 730, 746, 796, 797, 843, 848, 874, 879, 908, 915, 974, 980, 988, 989, 1006, 1010, 1043, 1045], "ζ = 1/2": [47, 47, 52, 52, 71, 71, 78, 78, 106, 106, 116, 116, 143, 143, 157, 157, 179, 179, 193, 193, 204, 204, 212, 212, 220, 220, 232, 232, 261, 261, 264, 264, 282, 282, 294, 294, 304, 304, 321, 321, 325, 325, 337, 337, 351, 351, 355, 355, 385, 385, 410, 410, 427, 427, 477, 477, 506, 506, 561, 561, 736, 736, 799, 799, 840, 840, 891, 891, 899, 899, 980, 980, 987, 987, 1009, 1009, 1044, 1044]}}, "density_of_states": {"bin_width_cm-1": 100, "percent_of_modes": [10, 17, 20, 18, 7, 5, 1, 3, 7, 8, 4], "percent_imaginary": "<0.1"}, "mean_frequency_cm-1": null, "zero_point_energy_meV_per_atom": null, "vibrational_entropy_J_per_K_mol_atoms": null, "isochoric_heat_capacity_J_per_K_mol_atoms": null}, "structure": {"cell": {"a": 13.937, "b": 6.938, "c": 9.948, "beta": 125.86}, "sites": [["Ga", "4c", 0.25, 0.25, 0], ["V", "4e", 0, 0.4815, 0.25], ["V", "8f", 0.1228, 0.1033, 0.1814], ["O", "4a", 0, 0, 0], ["O", "8f", 0.0732, 0.3318, 0.1949], ["O", "8f", 0.1007, 0.3823, 0.9082], ["O", "8f", 0.1645, 0.0321, 0.8443], ["O", "8f", 0.2334, 0.1286, 0.1637]], "relaxed_in": "r²SCAN", "starting_structure": "a calculated one from the Alexandria database"}, "ground_state": {"method": "r²SCAN", "program": "our DFT code", "energy_above_hull_meV_per_atom": 4, "magnetic_order": "none"}, "notes_on_the_results": {"notes": ["The force constants are from frozen waves at 6 distinct wavevectors, on a superlattice that is at least 13 Å across. One more wave was calculated, where the interpolation was imaginary.", "It isn't settled whether any mode is imaginary. The lowest calculated mode is 12i cm⁻¹ at q = (0, 2/3, 0). That mode's stiffness is within the calculation's noise of zero. It has 69% of its kinetic energy on O and 24% on V. O moves furthest.", "The sums over the modes don't count as values, since they need every mode to be real, which is in doubt. With every imaginary mode taken as a real one of the same size, the sums over the zone give a mean frequency of 412 cm⁻¹, a zero-point energy of 76.6 meV per atom, and at 298 K an entropy of 19.9 and a heat capacity of 17.9 J/(K·mol of atoms). The lowest gap in the spectrum runs from 431 to 473 cm⁻¹.", "The dispersion's lines are in the reciprocal axes of the conventional cell, and run from Γ up to the wave that doubles the primitive cell. A point with * is interpolated, which is least sure for the lowest branches, and can make a real mode imaginary. At ζ = 0 the longitudinal modes have their shift for that direction. A mode with * that lies below the lowest calculated one may be the interpolation's own error. Here the interpolation may well make the lowest modes too soft."]}, "run_times": {"this_property": ["Our DFT code, r²SCAN single point, 2 runs (26 atoms, 48 k-points): 31 to 34 s each on 4 vCPUs (AMD EPYC).", "Our DFT code, r²SCAN single point, 231 runs: from 12 s (26 atoms, 48 k-points) to 2.2 min (52 atoms, 24 k-points) on 16 vCPUs (AMD EPYC), summing to 2.4 h.", "Our DFT code, r²SCAN DFPT permittivity and Born charges with their ground state (26 atoms, 45 k-points, further k-points of its own for the field's response): 22 s on 16 vCPUs (AMD EPYC).", "phonopy, phonon spectrum and thermal properties from given force constants (26 atoms): 14 s on 4 vCPUs (AMD EPYC).", "phonopy, phonon density of states from given force constants (26 atoms): 4 s on 4 vCPUs (AMD EPYC).", "phonopy, phonon dispersion from given force constants (26 atoms): 2 s on 4 vCPUs (AMD EPYC).", "Together these used 39 vCPU-hours."]}}